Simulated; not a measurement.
{"formula": "La2WO6", "space_group": "P2_12_12_1", "property": "point defect", "of": {"defect": "interstitial La"}, "method": {"name": "HSE06 supercell at one k-point, with the atoms held where r²SCAN left them after a search in PBEsol, and corrected for its size", "program": "VASP 6.6.1, with our DFT code for the band gap and the permittivities, and pydefect 0.10.1 for the correction"}, "notes": ["Charges from +3 to −1 were calculated, in a supercell of 144 atoms whose images lie 12.8 Å apart. There, at one mean-value k-point, away from Γ, VASP relaxed 14 defect structures with PBEsol, and then, with r²SCAN, the best at each charge that the defect held. A relaxation stops, often at its first step in the second functional, once it is predicted to gain under 4 meV more in the first or 8 meV in the second, and that gain is counted. One that runs out of steps may have up to 50 meV left. The size correction (after Kumagai and Oba) uses a static permittivity of 28 to 48 by axis.", "Where La has a partly filled d or f shell, its levels are less sure, since its structures and spins come from semilocal functionals, and a hybrid too can misplace such a shell.", "Each charge's spin was chosen at a k-point that splits degenerate levels, and in PBEsol unless another came close there, so a higher one may be the true one. Only its likeliest places were calculated, so a lower one may have been missed. Only the nearest neighbours are listed, so longer bonds may be left out.", "In such a compound of W, HSE06's gap may be too wide as well as too narrow, and the levels' depths err with it.", "The remaining notes are on the crystal's structure and ground state.", "In a wide-gap oxide of Ti, V, Nb, Ta, Mo or W, the gap in r²SCAN is typically 0 to 15% below the measured edge of absorption, by our tests."], "caution": "Some of these results are doubtful; see the notes after them.", "structure": {"cell": {"a": 7.517, "b": 10.39, "c": 12.809}, "sites": [["La", "4a", 0.02, 0.2229, 0.4131], ["La", "4a", 0.0676, 0.0844, 0.9154], ["La", "4a", 0.2367, 0.0476, 0.1739], ["La", "4a", 0.2387, 0.5544, 0.3657], ["W", "4a", 0.0353, 0.3778, 0.1308], ["W", "4a", 0.051, 0.7287, 0.819], ["O", "4a", 0.0011, 0.2928, 0.8162], ["O", "4a", 0.0227, 0.5576, 0.7701], ["O", "4a", 0.0256, 0.2033, 0.081], ["O", "4a", 0.0286, 0.9433, 0.0704], ["O", "4a", 0.0496, 0.5451, 0.2069], ["O", "4a", 0.0986, 0.9474, 0.4814], ["O", "4a", 0.1514, 0.2485, 0.6107], ["O", "4a", 0.1746, 0.6571, 0.9351], ["O", "4a", 0.1747, 0.3042, 0.2485], ["O", "4a", 0.1768, 0.8821, 0.8505], ["O", "4a", 0.1788, 0.8518, 0.2943], ["O", "4a", 0.2509, 0.5897, 0.5556]], "relaxed_in": "r²SCAN", "starting_structure": "a calculated one from the Materials Project"}, "values": {"host_band_gap_eV": 4.75, "stable_charges": null, "transition_levels": [{"charges": "+3/+2", "above_valence_band_eV": 3.4, "below_conduction_band_eV": 1.35}, {"charges": "+2/0", "above_valence_band_eV": null, "below_conduction_band_eV": null}]}, "ground_state": {"method": "r²SCAN", "program": "our DFT code", "energy_above_hull_meV_per_atom": 7, "magnetic_order": "none"}, "notes_on_the_results": {"notes": ["VASP then ran HSE06 on four of the defect's structures and on the perfect cell, with the atoms held. Those are the states that were stable in r²SCAN or might become so, with any other spin that lay lowest in PBEsol but that neither of the two could hold, and the hybrid hasn't tested any other charge. The valence-band top is the perfect cell's highest level, moved by r²SCAN's step from its k-point to the true top, and the gap of 4.7 eV is HSE06's by our DFT code. These values leave out spin–orbit coupling, which narrows the ground state's gap by 0.09 eV.", "At a charge of +1 it was run only without spin, between two states that have spin. So a lower state there may have been missed, and the level that skips it isn't settled.", "As the Fermi level rises through the gap, the defect's charge seems to go from +3 to +2, then 0. (+3/+2) lies 3.40 eV above the valence-band top and 1.35 eV below the conduction-band bottom. (+2/0) isn't settled, and came out 4.02 eV above the valence-band top and 0.73 eV below the conduction-band bottom. It takes more than one electron at once, but there the charge +1 lies 0.02 eV higher, so near that a negative U isn't shown. No negative state was found to be stable in the gap.", "Counting from the valence-band top, the study from r²SCAN's energies, in the same gap, has (+3/+2) at 3.49 eV; (+2/+1) at 3.98 eV; (+1/0) at 4.07 eV.", "At a charge of +3, it has 7 O at 2.29 to 2.55 Å, and one La atom has moved 0.8 Å away from it. At a charge of +2, with one unpaired electron and 76% of the atoms' spin on one W, it has 7 O at 2.29 to 2.62 Å. At a charge of 0, with one unpaired electron and 80% of the atoms' spin on one W, it has 7 O at 2.29 to 2.65 Å.", "At a charge of 0, HSE06 leaves a force of 0.7 eV/Å, net of any in the perfect cell, on an atom, so that state might gain up to some tenths of an eV by relaxing.", "The remaining notes are on the crystal's structure and ground state.", "The crystal lies 7 meV per atom above another structure of this formula, one from the Materials Project in space group P2_12_12_1 too but with its atoms arranged differently."], "on_the_method": {"known_error": "This sort of defect wasn't checked systematically, but donors' levels deeper than 0.1 eV were 0.3 eV from measured ones on average, and anion vacancies' 0.5 eV."}}, "run_times": {"this_property": ["Our DFT code, r²SCAN single point (72 atoms, 12 k-points): 78 s on 4 vCPUs (Intel Xeon Platinum 8259CL).", "Our DFT code, HSE06 single point with band energies (72 atoms, 4 k-points, bands at 5 k-points): 13 min on 32 vCPUs (AMD EPYC).", "Our DFT code, r²SCAN single point with band energies (72 atoms, 24 k-points, bands at 4 k-points): 2.6 min on 4 vCPUs (Intel Xeon 6975P-C).", "Our DFT code, r²SCAN DFPT Γ-point phonons, permittivity and Born charges with their ground state (72 atoms, 12 k-points, further k-points of its own for the field's response): 10 min on 16 vCPUs (AMD EPYC).", "pydefect, finite-size charge corrections, 19 runs: 2 to 4 s each on 4 vCPUs, summing to 49 s.", "Its runs, timed or not, include those on the perfect crystal, and the semilocal search for the defect's structures."]}}